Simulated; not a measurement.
{"formula": "HfZr2Cu4Si4", "space_group": "Immm", "property": "electric field gradients and quadrupole couplings", "method": {"name": "r²SCAN", "program": "dft", "known_error": "In our tests on 74 crystals, 83 quadrupole couplings of various elements lay typically 10% from the measured ones, and within 25% four times in five, though small ones can be far off."}, "notes": ["The gradients are for atoms at rest. Vzz is the tensor's principal value of largest size. A coupling is the size of eQVzz/h, for the isotope's tabulated quadrupole moment Q (Stone, IAEA, INDC(NDS)-0833, 2021). A site's number counts its element's sites in the structure's order.", "Spin–orbit coupling is left out, which can move the gradients at and beside Hf. In our tests it moved some heavy elements' by next to nothing, and Bi's in Bi₂Se₃ by over half."], "caution": "Some of these results are doubtful; see the notes after them.", "values": {"sites": {"Hf": {"Vzz_1e21_V_per_m2": 7.23, "asymmetry": 0.94, "isotope": "177Hf", "quadrupole_coupling_size_MHz": 589, "highest_NQR_line_MHz": 114}, "Zr": {"Vzz_1e21_V_per_m2": 2.16, "asymmetry": 0.39, "isotope": "91Zr", "quadrupole_coupling_size_MHz": 9.17, "highest_NQR_line_MHz": 2.68}, "Cu": {"Vzz_1e21_V_per_m2": -2.09, "asymmetry": 0.58, "Vzz_axis": "towards a neighbouring Cu", "isotope": "63Cu", "quadrupole_coupling_size_MHz": 11.1, "highest_NQR_line_MHz": 5.86}, "Si1": {"Vzz_1e21_V_per_m2": 1.61, "asymmetry": 0.24}, "Si2": {"Vzz_1e21_V_per_m2": 3.01, "asymmetry": 0.09}}}, "structure": {"cell": {"a": 3.925, "b": 6.343, "c": 13.027}, "sites": [["Hf", "2a", 0, 0, 0], ["Zr", "4j", 0.5, 0, 0.3751], ["Cu", "8l", 0, 0.3079, 0.3302], ["Si", "4h", 0, 0.1929, 0.5], ["Si", "4i", 0, 0, 0.2145]], "relaxed_in": "r²SCAN", "starting_structure": "a calculated one from the Open Quantum Materials Database"}, "ground_state": {"method": "r²SCAN", "program": "dft", "energy_above_hull_meV_per_atom": 13, "magnetic_order": "none"}, "notes_on_the_results": {"notes": ["By Löwdin's projections, Cu's d orbitals hold 9.67 electrons, and dxy + dx²−y² − (dxz + dyz)/2 − dz² is +0.01, with z along the axis of Vzz. These counts move charge from anions to cations, so they compare only between sites with like neighbours, and to about 0.03 electron. A positive imbalance makes Vzz more positive, but uneven p orbitals, which aren't counted, often outweigh it.", "At Hf, Zr, Si1 and Si2, a coarser mesh of k-points may change the gradient by up to a quarter, or by 0.04 × 10²¹ V/m² where it is small.", "Where the asymmetry is near 1, Vzz's sign and axis say little."]}, "run_times": {"this_property": ["r²SCAN single point with electric field gradients (11 atoms, 1,280 k-points): 16 s on 16 vCPUs (AMD EPYC).", "r²SCAN single point with electric field gradients (11 atoms, 512 k-points): 31 s on 4 vCPUs (AMD EPYC).", "r²SCAN single point (11 atoms, 512 k-points): 49 s on 4 vCPUs (AMD EPYC).", "Together these used 9.6 vCPU-minutes."]}}